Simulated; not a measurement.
{"film": "organosilicate glass (SiCOH) with two methyl groups to three Si", "guest": "Mo", "charge": "0", "method": "Plane-wave PAW DFT in our DFT code, at Γ, in fixed periodic cells with one added atom of the guest. Many starts were proposed by a learned potential, and r²SCAN found every structure here, with a cutoff of 330 eV, coarse grids and a held total spin. Energies are single points at those structures, with a free spin and the program's search for lower electronic states, in r²SCAN, r²SCAN+rVV10 and PBEsol at 570 eV, and in HSE06 and DD-PBE0 at 510 eV. (The cutoffs are smooth, and the program's warnings quote their upper ends, 10% higher.) Another method may prefer another site, spin or path than r²SCAN's. DD-PBE0 is PBE0 with 1/ε∞ of exact exchange, here 0.48. A full shell with a wide gap was tested for a magnetic state only in r²SCAN. There is no spin–orbit coupling, and no thermal or zero-point term. A cell's highest filled and lowest empty Kohn–Sham levels are given where they lie at the guest, shifted for its images, which can put them outside the gap.", "cells": "The film is modelled by 5 periodic cells, with no surface, which were chosen from 12 for a low energy and a wide gap. Each was built from chosen groups, with no dangling bond, by Wooten, Winer and Weaire's bond switching on our own rough springs, at a chosen 1.45 g/cm³, so its chemistry is assumed, and a deposited film has more defects. The learned potential PET-MAD-S 1.6 then relaxed each, with or without a brief anneal, and kept whichever of 50 or more local disturbances lowered it, and r²SCAN+rVV10 relaxed it to zero stress. This record uses 4 of them.", "check_against_measurements": "This film and charge haven't been checked. In the method's main check, which it missed, singly charged ions' barriers in SiO₂ and As₂Se₃ were about a quarter too low. Six looser comparisons were from 56% too low to 31% too high, and four disputed or doubtful measurements were missed by factors of 2 to 9.", "known_errors": "Cells' barriers scatter by a median 21% of their mean. A missed chain leaves a barrier too high, and a missed site too low. Searched twice as hard from another seed, 11 barriers under 2.8 eV moved by a mean of 7% (37% at worst). Higher ones are usually too high: 11 moved by a mean of 12% (39% at worst), mostly downwards. The RPA, at r²SCAN's structures, differed from 113 full shells' barriers by a mean of 4%, and VASP's r²SCAN from 14 barriers by 1%. In cells four times as large, 9 barriers at charge +1 moved by a mean of 1.4%, and 3 other saddles weren't found again. Real films have rarer and deeper traps, and other defects, than a few small cells do.", "film_alone": {"atoms_in_a_cell": {"Si": 27, "C": 18, "O": 45, "H": 54}, "density_g_per_cm3": 1.6, "r²SCAN_permittivity_at_Γ_as_a_median_of_three_cells": {"static": 3.08, "optical": 2.09}, "gap_at_Γ_eV": {"r²SCAN": 6.3, "r²SCAN+rVV10": 6.16, "PBEsol": 5.66, "HSE06": 7.13, "DD-PBE0": 9.95}}, "definitions": "A cell's barrier is the highest top on the lowest chain of hops found that takes the guest from its lowest site to a site at least 10 Å away, and counts from the lowest site. The search, in r²SCAN, pulled the guest from the low sites in many directions, ran elastic bands between some of them, converged the saddles that mattered, and relaxed to both sides of each. The other methods were run only at the first site and r²SCAN's one or two highest tops, so they can miss their own highest. It's that atom's own barrier, with no field and no other defect. The charge is the whole cell's, and the barrier has no correction for its images. The film's strain energy is that of its atoms as they stand, with the guest taken away, over the untouched film. Its lasting change compares the last site with the first, each emptied and relaxed. Two of the film's atoms count as bonded up to 0.33 Å over their covalent radii's sum, unless both are Si, Ge, B or P and they share two or more N, O or C neighbours. A bond is listed as broken or made only if their distance also changes by over 0.5 Å, and a metal's contacts with metals, Si or Ge aren't listed.", "this_charge's_mean_energy_over_the_stablest_at_mid-gap_eV": {"r²SCAN": 0.46, "HSE06": 0.7}, "mean_barrier_eV": {"r²SCAN": 2.27, "r²SCAN+rVV10": 2.27, "PBEsol": 2.02, "HSE06": 2.21, "DD-PBE0": 2.28}, "methods_spread_percent_of_r²SCAN's": 11, "methods_agree_on_the_cells'_order": false, "rates": {"about": "log₁₀ of the rate a second of such a move, from each method's mean barrier, with an assumed prefactor of 10¹³ a second, no field, and the film and the charge unchanged. An error of 0.2 eV is 1.5 powers of ten at 400 °C.", "100 °C": {"r²SCAN": -17.7, "r²SCAN+rVV10": -17.7, "PBEsol": -14.3, "HSE06": -16.8, "DD-PBE0": -17.8, "r²SCAN's_slowest_and_fastest_cells": [-20.2, -13.8]}, "400 °C": {"r²SCAN": -4.0, "r²SCAN+rVV10": -4.0, "PBEsol": -2.1, "HSE06": -3.5, "DD-PBE0": -4.1, "r²SCAN's_slowest_and_fastest_cells": [-5.4, -1.8]}}, "by_cell": {"cell 1": {"search": "5 paths that a learned potential proposed, 316 pulls (19 of them drawing together atoms of the film that had lost a bond) and 9 bands met 252 sites and 32 converged saddles, in 18,434 force calls, of which the last 4,049 gained little or nothing.", "barrier_eV": {"r²SCAN": 2.45, "r²SCAN+rVV10": 2.46, "PBEsol": 2.09, "HSE06": 2.41, "DD-PBE0": 2.66}, "r²SCAN": {"lowest_site": {"film's_bonds_changed": {"broken": {"C–H": 1}}, "neighbours_Å": "H 1.73, C 2.18, O 2.41, O 2.47", "guest's_Bader_charge_e": 1.01, "cell's_moment_μB": 4.0, "guest's_Hirshfeld_moment_μB": 3.54, "highest_filled_level": {"over_the_film's_valence_edge_eV": 3.34, "share_on_the_guest": 0.76}, "film's_strain_energy_eV": 4.94, "atoms_within_3.6_Å_of_the_guest_xyz": "H -0.72 -1.09 -1.14; C -1.77 1.26 0.15; O 0.28 1.45 1.90; O 2.23 -0.55 -0.90; H -1.73 1.93 -0.72; H -2.71 0.72 0.14; O 1.72 1.93 -1.37; Si -1.30 2.00 1.72; Si 2.23 0.56 -2.12; H 0.06 0.05 -3.17; H 0.03 -2.60 -2.22; H 1.16 -3.28 -0.13; Si 3.10 -1.77 -0.19; H -2.50 -2.55 0.47"}, "highest_top": {"distance_from_the_lowest_site_Å": 2.7, "film's_bonds_changed_since_then": {"made": {"C–H": 1}}, "neighbours_Å": "H 2.02, H 2.13, H 2.42, Si 2.54, Si 2.85", "guest's_Bader_charge_e": 0.39, "cell's_moment_μB": 4.0, "guest's_Hirshfeld_moment_μB": 3.43, "highest_filled_level": {"over_the_film's_valence_edge_eV": 4.03, "share_on_the_guest": 0.48}, "lowest_empty_level": {"over_the_film's_valence_edge_eV": 5.67, "share_on_the_guest": 0.47}, "film's_strain_energy_eV": 1.48, "atoms_within_3.6_Å_of_the_guest_xyz": "H 0.84 0.78 -1.66; H -0.35 -1.10 1.79; H -0.17 -2.19 -1.01; C 0.73 1.89 -1.45; C -0.91 -0.29 2.33; Si -1.35 1.47 1.58; Si 0.91 2.69 0.25; H -0.96 -2.65 0.53; O 2.08 1.84 1.00; H -0.16 2.23 -1.99; O -0.44 2.81 1.13; C -0.81 -2.93 -0.51; O -2.77 1.43 0.76; H -0.32 -0.10 3.22; H -1.86 -0.75 2.61; H 1.61 2.24 -1.99"}, "hops": [{"top_eV": 0.48, "neighbours_at_the_top_Å": "H 1.72, C 2.13", "next_site_eV": 0.15, "neighbours_there_Å": "H 1.73, C 2.16, H 2.25, O 2.54", "guest_moves_Å": 2.5, "film's_largest_move_Å": 1.4}, {"top_eV": 2.45, "neighbours_at_the_top_Å": "H 2.02, H 2.13, H 2.42, Si 2.54, Si 2.85", "next_site_eV": 0.6, "neighbours_there_Å": "C 2.13, O 2.51, Si 2.52", "guest_moves_Å": 3.3, "film's_largest_move_Å": 2.8, "lesser_sites_passed": 1}, {"top_eV": 1.05, "neighbours_at_the_top_Å": "C 2.09, Si 2.54", "next_site_eV": 0.74, "neighbours_there_Å": "C 2.10, Si 2.54", "guest_moves_Å": 2.6, "film's_largest_move_Å": 1.8}, {"top_eV": 2.21, "top_is": "the highest point of a pull or a band, as no saddle converged", "neighbours_at_the_top_Å": "H 1.99, H 2.15, H 2.17, Si 2.71, O 2.73", "next_site_eV": 0.25, "neighbours_there_Å": "H 1.72, C 2.19, O 2.45, O 2.51", "guest_moves_Å": 2.8, "film's_largest_move_Å": 2.7}, {"top_eV": 0.87, "neighbours_at_the_top_Å": "H 1.70, C 2.12", "next_site_eV": 0.02, "neighbours_there_Å": "H 1.74, C 2.20, O 2.49, O 2.52", "guest_moves_Å": 1.4, "film's_largest_move_Å": 1.0, "lesser_sites_passed": 1}, {"top_eV": 0.86, "neighbours_at_the_top_Å": "H 1.72, C 2.15, H 2.24", "next_site_eV": 0.74, "neighbours_there_Å": "H 1.72, C 2.16, H 2.21", "guest_moves_Å": 3.5, "film's_largest_move_Å": 5.6, "lesser_sites_passed": 3}], "film's_bonds_changed_at_the_end": {"broken": {"C–H": 1}, "made": {"C–H": 1}}, "lasting_change_in_the_film_eV": 0.0}}, "cell 2": {"search": "7 paths that a learned potential proposed, 309 pulls (13 of them drawing together atoms of the film that had lost a bond) and 14 bands met 241 sites and 23 converged saddles, in 21,261 force calls, of which the last 4,339 gained little or nothing.", "barrier_eV": {"r²SCAN": 2.45, "r²SCAN+rVV10": 2.42, "PBEsol": 2.21, "HSE06": 2.45, "DD-PBE0": 2.56}, "r²SCAN": {"lowest_site": {"film's_bonds_changed": {"broken": {"C–H": 1}}, "neighbours_Å": "H 1.74, C 2.20, O 2.40, O 2.48", "guest's_Bader_charge_e": 1.02, "cell's_moment_μB": 4.0, "guest's_Hirshfeld_moment_μB": 3.55, "highest_filled_level": {"over_the_film's_valence_edge_eV": 3.4, "share_on_the_guest": 0.74}, "film's_strain_energy_eV": 5.01, "atoms_within_3.6_Å_of_the_guest_xyz": "H -1.33 -0.88 -0.70; C -0.89 0.74 1.87; O 1.60 1.40 1.10; O 1.62 -0.01 -1.88; H -0.82 -0.01 2.66; H -1.92 1.08 1.77; Si 0.35 2.03 2.02; O -0.18 1.82 -2.28; H 0.32 -2.06 -2.44; H -1.43 -2.23 1.94; Si 0.94 0.95 -3.05; Si 3.13 0.83 1.33; Si 3.14 -0.55 -1.45; H 2.36 -2.62 -0.38"}, "highest_top": {"distance_from_the_lowest_site_Å": 5.1, "film's_bonds_changed_since_then": {"made": {"C–H": 1}}, "neighbours_Å": "H 1.85, H 2.18, O 2.48", "guest's_Bader_charge_e": 0.4, "cell's_moment_μB": 4.0, "guest's_Hirshfeld_moment_μB": 3.56, "highest_filled_level": {"over_the_film's_valence_edge_eV": 5.14, "share_on_the_guest": 0.46}, "film's_strain_energy_eV": 0.77, "atoms_within_3.6_Å_of_the_guest_xyz": "H 0.06 0.63 1.73; H -0.63 -0.80 -1.92; C 0.25 -0.42 2.31; O 0.08 2.05 -1.39; H 1.15 -0.97 1.98; H -2.16 1.34 -0.33; H -0.60 -1.11 2.36; H -2.43 0.39 1.14; C -1.00 -0.11 -2.74; C -2.90 1.06 0.42; Si 0.02 1.41 -2.90; H -2.06 0.09 -2.58; H 1.24 -3.24 0.43"}, "hops": [{"top_eV": 0.81, "neighbours_at_the_top_Å": "H 1.72, C 2.10", "next_site_eV": 0.4, "neighbours_there_Å": "H 1.74, C 2.13, H 2.16, O 2.53", "guest_moves_Å": 2.6, "film's_largest_move_Å": 2.4, "lesser_sites_passed": 1}, {"top_eV": 2.45, "neighbours_at_the_top_Å": "H 1.85, H 2.18, O 2.48", "next_site_eV": 0.4, "neighbours_there_Å": "H 1.70, C 2.17, O 2.56", "guest_moves_Å": 4.8, "film's_largest_move_Å": 2.5, "lesser_sites_passed": 2}, {"top_eV": 1.93, "neighbours_at_the_top_Å": "H 1.99, H 2.02, O 2.45, O 2.70", "next_site_eV": 0.13, "neighbours_there_Å": "H 1.73, C 2.18, O 2.48, O 2.58", "guest_moves_Å": 0.9, "film's_largest_move_Å": 3.1, "lesser_sites_passed": 2}, {"top_eV": 0.82, "top_is": "the highest point of a pull or a band, as no saddle converged", "neighbours_at_the_top_Å": "H 1.72, C 2.16, H 2.32", "next_site_eV": 0.53, "neighbours_there_Å": "H 1.71, C 2.14, H 2.17, H 2.42", "guest_moves_Å": 2.1, "film's_largest_move_Å": 1.3}, {"top_eV": 0.99, "neighbours_at_the_top_Å": "H 1.69, C 2.14, O 2.75", "next_site_eV": 0.32, "neighbours_there_Å": "H 1.72, C 2.15, O 2.54", "guest_moves_Å": 2.3, "film's_largest_move_Å": 4.2, "lesser_sites_passed": 1}, {"top_eV": 1.47, "top_is": "the highest point of a pull or a band, as no saddle converged", "neighbours_at_the_top_Å": "H 1.73, O 2.24, O 2.36, C 2.63", "next_site_eV": 0.33, "neighbours_there_Å": "H 1.72, C 2.18, O 2.48, O 2.54", "guest_moves_Å": 2.5, "film's_largest_move_Å": 1.4, "lesser_sites_passed": 1}], "film's_bonds_changed_at_the_end": {"broken": {"C–H": 1}, "made": {"C–H": 1}}, "lasting_change_in_the_film_eV": 0.0}}, "cell 3": {"search": "10 paths that a learned potential proposed, 227 pulls (30 of them drawing together atoms of the film that had lost a bond) and 15 bands met 241 sites and 44 converged saddles, in 17,621 force calls, of which the last 4,652 gained little or nothing.", "barrier_eV": {"r²SCAN": 1.98, "r²SCAN+rVV10": 1.96, "PBEsol": 1.72, "HSE06": 1.94, "DD-PBE0": 2.12}, "r²SCAN": {"lowest_site": {"film's_bonds_changed": {"broken": {"C–H": 1}}, "neighbours_Å": "H 1.73, C 2.18, O 2.43, O 2.44", "guest's_Bader_charge_e": 1.01, "cell's_moment_μB": 4.0, "guest's_Hirshfeld_moment_μB": 3.6, "highest_filled_level": {"over_the_film's_valence_edge_eV": 3.19, "share_on_the_guest": 0.78}, "film's_strain_energy_eV": 5.07, "atoms_within_3.6_Å_of_the_guest_xyz": "H 0.50 1.24 1.10; C 2.02 -0.67 -0.47; O -2.31 0.70 -0.26; O -0.16 -2.10 -1.24; H 2.50 0.08 -1.10; H 2.66 -0.87 0.39; Si 1.50 -2.12 -1.39; H -1.06 0.63 2.83; O -2.66 -1.88 -0.63; H -0.66 3.08 1.23; H -0.69 3.30 -0.52; Si -3.26 -0.43 -1.04; Si -1.52 -2.98 -0.97; Si -2.75 2.22 0.25"}, "highest_top": {"distance_from_the_lowest_site_Å": 7.9, "film's_bonds_changed_since_then": {"made": {"C–H": 1}}, "neighbours_Å": "H 1.98, H 2.04, H 2.10, O 2.59", "guest's_Bader_charge_e": 0.4, "cell's_moment_μB": 4.0, "guest's_Hirshfeld_moment_μB": 3.55, "highest_filled_level": {"over_the_film's_valence_edge_eV": 4.77, "share_on_the_guest": 0.45}, "film's_strain_energy_eV": 0.35, "atoms_within_3.6_Å_of_the_guest_xyz": "H 0.66 -1.87 0.08; H 1.44 -0.69 -1.28; H -1.12 -0.09 1.77; C 1.51 -1.66 -0.68; O -0.73 2.48 -0.03; C -1.68 0.87 2.06; Si -2.12 1.93 0.64; O -2.78 0.93 -0.49; H 1.50 1.97 -1.84; H 1.39 -2.44 -1.44; H -1.07 1.38 2.80; H 0.38 -1.52 2.93; H -0.37 1.29 -3.19; O 3.03 -0.86 1.57; Si 3.11 -1.75 0.22"}, "hops": [{"top_eV": 1.23, "top_is": "the highest point of a pull or a band, as no saddle converged", "neighbours_at_the_top_Å": "H 2.42", "next_site_eV": 1.55, "neighbours_there_Å": "H 2.03, H 2.12, O 2.29", "guest_moves_Å": 7.2, "film's_largest_move_Å": 2.3, "lesser_sites_passed": 3}, {"top_eV": 1.98, "top_is": "the highest point of a pull or a band, as no saddle converged", "neighbours_at_the_top_Å": "H 1.98, H 2.04, H 2.10, O 2.59", "next_site_eV": 1.64, "neighbours_there_Å": "H 1.95, H 2.11, O 2.21", "guest_moves_Å": 1.6, "film's_largest_move_Å": 1.4}, {"top_eV": 1.88, "top_is": "the highest point of a pull or a band, as no saddle converged", "neighbours_at_the_top_Å": "H 1.84, H 1.99, O 2.54", "next_site_eV": 0.3, "neighbours_there_Å": "H 1.70, C 2.16, O 2.45", "guest_moves_Å": 0.3, "film's_largest_move_Å": 2.3, "lesser_sites_passed": 1}, {"top_eV": 1.83, "top_is": "the highest point of a pull or a band, as no saddle converged", "neighbours_at_the_top_Å": "H 1.74, C 2.12, O 2.50", "next_site_eV": 0.39, "neighbours_there_Å": "H 1.74, C 2.17, H 2.17, H 2.35, O 2.46", "guest_moves_Å": 3.2, "film's_largest_move_Å": 3.3}, {"top_eV": 0.6, "neighbours_at_the_top_Å": "H 1.73, C 2.16, O 2.39", "next_site_eV": 0.28, "neighbours_there_Å": "H 1.74, C 2.21, O 2.34, O 2.39", "guest_moves_Å": 2.2, "film's_largest_move_Å": 4.1}, {"top_eV": 1.22, "neighbours_at_the_top_Å": "H 1.74, C 2.19, O 2.59", "next_site_eV": 1.02, "neighbours_there_Å": "H 1.74, C 2.19, O 2.48", "guest_moves_Å": 2.7, "film's_largest_move_Å": 3.7, "lesser_sites_passed": 1}], "film's_bonds_changed_at_the_end": {"broken": {"C–H": 1}, "made": {"C–H": 1}}, "lasting_change_in_the_film_eV": 0.31}}, "cell 4": {"search": "7 paths that a learned potential proposed, 232 pulls (9 of them drawing together atoms of the film that had lost a bond) and 19 bands met 174 sites and 26 converged saddles, in 14,150 force calls, of which the last 4,097 gained little or nothing.", "barrier_eV": {"r²SCAN": 2.18, "r²SCAN+rVV10": 2.22, "PBEsol": 2.04, "HSE06": 2.03, "DD-PBE0": 1.79}, "r²SCAN": {"lowest_site": {"film's_bonds_changed": {"broken": {"C–H": 1}}, "neighbours_Å": "H 1.72, C 2.19, O 2.44, O 2.68", "guest's_Bader_charge_e": 1.01, "cell's_moment_μB": 4.0, "guest's_Hirshfeld_moment_μB": 3.58, "highest_filled_level": {"over_the_film's_valence_edge_eV": 3.3, "share_on_the_guest": 0.81}, "film's_strain_energy_eV": 5.26, "atoms_within_3.6_Å_of_the_guest_xyz": "H -1.16 -1.20 -0.41; C -1.55 1.52 -0.28; O 1.59 -1.85 -0.10; O 1.81 1.48 1.30; H -2.23 1.09 -1.02; H -2.11 1.59 0.66; H 1.49 0.59 -2.43; H -2.05 -1.04 2.07; O 3.13 0.25 -0.53; O 0.09 0.93 3.14; Si 3.09 -1.38 -0.66; Si -1.10 3.19 -0.84; Si 0.92 -3.38 -0.16; Si 3.14 1.60 0.35; O 0.49 3.51 -0.62; Si 1.21 2.01 2.73"}, "highest_top": {"distance_from_the_lowest_site_Å": 3.1, "film's_bonds_changed_since_then": {"made": {"C–H": 1}}, "neighbours_Å": "H 1.81", "guest's_Bader_charge_e": 0.32, "cell's_moment_μB": 4.0, "guest's_Hirshfeld_moment_μB": 3.71, "highest_filled_level": {"over_the_film's_valence_edge_eV": 4.27, "share_on_the_guest": 0.48}, "lowest_empty_level": {"over_the_film's_valence_edge_eV": 4.77, "share_on_the_guest": 0.55}, "film's_strain_energy_eV": 0.59, "atoms_within_3.6_Å_of_the_guest_xyz": "H 0.18 1.79 -0.24; C 1.24 1.81 0.46; H 2.07 1.16 0.14; H 1.09 1.72 1.54; H 1.85 -2.18 0.15; H -2.38 0.28 2.01; H -1.56 1.84 2.11; H -0.74 -2.63 1.90; H 1.05 -0.82 3.06; H -0.12 -0.43 -3.36; H -1.83 1.48 -2.45; C -2.07 1.07 2.69"}, "hops": [{"top_eV": 0.44, "top_is": "the highest point of a pull or a band, as no saddle converged", "neighbours_at_the_top_Å": "H 1.73, C 2.13", "next_site_eV": 0.13, "neighbours_there_Å": "H 1.74, C 2.17, H 2.39, O 2.50", "guest_moves_Å": 3.9, "film's_largest_move_Å": 3.3, "lesser_sites_passed": 3}, {"top_eV": 1.84, "top_is": "the highest point of a pull or a band, as no saddle converged", "neighbours_at_the_top_Å": "H 2.04, H 2.05, H 2.06", "next_site_eV": 0.13, "neighbours_there_Å": "H 1.74, C 2.17, H 2.38, O 2.51", "guest_moves_Å": 0.0, "film's_largest_move_Å": 3.4}, {"top_eV": 1.86, "top_is": "the highest point of a pull or a band, as no saddle converged", "neighbours_at_the_top_Å": "H 1.99, H 2.00, H 2.13", "next_site_eV": 0.13, "neighbours_there_Å": "H 1.74, C 2.17, H 2.38, O 2.51", "guest_moves_Å": 0.0, "film's_largest_move_Å": 3.4}, {"top_eV": 2.18, "neighbours_at_the_top_Å": "H 1.81", "next_site_eV": 0.16, "neighbours_there_Å": "H 1.75, C 2.16, O 2.40", "guest_moves_Å": 7.8, "film's_largest_move_Å": 2.2, "lesser_sites_passed": 6}, {"top_eV": 0.51, "neighbours_at_the_top_Å": "H 1.72, C 2.14", "next_site_eV": 0.28, "neighbours_there_Å": "H 1.74, C 2.15, O 2.49", "guest_moves_Å": 2.6, "film's_largest_move_Å": 1.7, "lesser_sites_passed": 1}, {"top_eV": 1.68, "top_is": "the highest point of a pull or a band, as no saddle converged", "neighbours_at_the_top_Å": "H 1.69, C 2.20", "next_site_eV": 0.41, "neighbours_there_Å": "H 1.73, C 2.16, H 2.25, O 2.37", "guest_moves_Å": 1.3, "film's_largest_move_Å": 2.6}], "film's_bonds_changed_at_the_end": {"broken": {"C–H": 1}, "made": {"C–H": 1}}, "lasting_change_in_the_film_eV": 0.0}}}, "doubts": ["Some of these results are doubtful; see the notes after them."], "notes_on_the_results": {"doubts": ["The highest top in cell 3 is the highest point of a pull or a band, as no saddle converged, so it's rough.", "In cell 3 the single points put the barrier far from the search's own, so an electronic state probably differs.", "At the highest top in cell 4, the state in DD-PBE0 has a moment of about 6 μB, but the structure was found with 4.", "At the highest top in cell 4, the program questions the state or energy in DD-PBE0 (changed_orbitals)."]}, "run_times": ["further relaxations at one charge, in r²SCAN at the searches' cutoff, in our DFT code, 4 runs (145 atoms): 171 to 236 s each on one H200.", "a stretch of the search for hops, in r²SCAN at the searches' cutoff, in our DFT code, 9 runs (145 atoms): 713 to 3,317 s each on one H200.", "searches for saddles and their ends with a learned potential, and not DFT, 8 runs (145 atoms): 720 to 1,027 s each on one shared H100.", "saddles from proposed paths, in r²SCAN at the searches' cutoff, in our DFT code, 4 runs (145 atoms): 401 to 626 s each on one H200.", "single points in r²SCAN, with the search for lower states, in our DFT code, 13 runs (144 to 145 atoms): 58 to 1,712 s each on 8 vCPUs (AMD EPYC, Intel Xeon).", "single points in r²SCAN, then r²SCAN+rVV10, then PBEsol, with the search for lower states, in our DFT code, 9 runs (145 atoms): 219 to 414 s each on 8 vCPUs (AMD EPYC, Intel Xeon).", "single points in HSE06, then DD-PBE0, with the search for lower states, in our DFT code, 9 runs (145 atoms): 46 to 66 s each on one H200.", "relaxations of the film with the guest taken out, in r²SCAN at the searches' cutoff, in our DFT code, 4 runs (144 atoms): 280 to 393 s each on 4 vCPUs (AMD EPYC, Intel Xeon).", "bands that could complete a lower chain, in r²SCAN at the searches' cutoff, in our DFT code (145 atoms): 208 s on one H100."]}